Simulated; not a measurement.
{"formula": "K2Hg3Ge2S8", "space_group": "Aea2", "property": "refractive index and optical absorption", "method": {"name": "r²SCAN+rVV10 by independent particles, moved to HSE06's gap, without excitons, local fields, phonons or spin–orbit coupling", "program": "dft", "known_error": "In our tests on 54 crystals with direct gaps over 1.2 eV, it missed the refractive index measured below the gap by 3% on average, while Abbe numbers were about a quarter too high, and absorption near the edge was often only half the measured."}, "notes": ["If p, d or f levels of Hg form a band edge, spin–orbit coupling mixes them, which can brighten a weak or forbidden transition, though not one that parity forbids, and can shrink the spread between polarisations.", "The onsets share the error of HSE06's gap. In our tests on 150 semiconductors to which it gave 1 to 4 eV, HSE06 missed the measured gap by 0.3 eV on average, and was up to about 1 eV too narrow in ionic ones.", "Coordinates of k are in the reciprocal axes of the conventional cell.", "The remaining notes are on the crystal's structure and ground state.", "The gap in r²SCAN+rVV10 is typically 20 to 30% too narrow, by our tests."], "caution": "Some of these results are doubtful; see the notes after them.", "values": {"refractive_index_at_long_wavelengths": 2.3, "electronic_permittivity": 5.29, "refractive_index_at_589_nm": 2.42, "refractive_index_at_589_nm_by_polarisation": {"along a": 2.51, "along b": 2.5, "along c": 2.24}, "birefringence_at_long_wavelengths": 0.241, "birefringence_at_589_nm": 0.27, "abbe_number": null, "onset_of_direct_absorption_at_1_per_μm_eV": 3.25, "onset_above_band_gap_eV": 0.93, "onset_of_direct_absorption_at_10_per_μm_eV": 3.63, "direct_absorption_at_589_nm_per_μm": 0, "efficiency_of_an_ideal_solar_cell_0.5_μm_thick_by_direct_absorption_percent": 1.8}, "structure": {"cell": {"a": 19.219, "b": 9.723, "c": 8.176}, "sites": [["K", "8b", 0.1185, 0.207, 0], ["Hg", "4a", 0, 0, 0.3578], ["Hg", "8b", 0.2447, 0.4598, 0.1827], ["Ge", "8b", 0.1327, 0.2148, 0.5027], ["S", "8b", 0.0346, 0.233, 0.3553], ["S", "8b", 0.123, 0.0233, 0.6519], ["S", "8b", 0.1321, 0.4055, 0.6549], ["S", "8b", 0.2266, 0.211, 0.3545]], "relaxed_in": "r²SCAN+rVV10", "starting_structure": "a measured one from the Crystallography Open Database"}, "measured": ["The measured optical gap is 2.64 eV, at an unstated temperature, taken here to be of the form with space group Aea2 (quoted by Reshak and Azam, Optical Materials, 2014).", "A measured optical gap includes the effect of vibrations, which usually narrow it, by as much as 1 eV in the widest gaps. The exciton's binding lowers it too, and only some calculations include that. It can lie above a calculated one where the gap is indirect or forbidden, or where it is read from a Tauc plot, which depends on the kind of transition that is assumed."], "ground_state": {"method": "r²SCAN+rVV10", "program": "dft", "energy_above_hull_meV_per_atom": 0, "magnetic_order": "none"}, "notes_on_the_results": {"notes": ["Every transition is moved up by 0.70 eV, which makes the least direct gap 2.99 eV, as in HSE06. The band gap in HSE06 is 2.33 eV, and without phonons nothing is absorbed between the two.", "The transition across r²SCAN+rVV10's least direct gap, at the zone-boundary point k = (0, 1, 0), is forbidden or nearly so: its Kane energy 2|p|²/m is under 0.01 eV. The first transition at that point whose mean Kane energy is 1 eV or more lies 0.86 eV higher.", "Some polarisation reaches 1 per μm at 3.18 eV, and at 3.37 eV all of them do, a spread of 0.19 eV. By axis, it is first reached at 3.37 eV along a, 3.33 eV along b and 3.18 eV along c.", "Up to 10 eV, the mean ε₂, smoothed by 0.1 eV, has peaks of 7.6 at 5.2 eV and 7.3 at 6.7 eV.", "The mean index rises by 0.1053 from 656 to 486 nm, for an Abbe number of 13.5, which doesn't count, since with phonons the crystal would absorb some of that light across its indirect gap.", "Sunlight (AM1.5G) offers 8.6 mA/cm² above the band gap of 2.33 eV, of which a film 500 nm thick on a mirror, with no reflection at its front, absorbs 1.0 by direct transitions. With only the radiative loss of a perfect absorber with that gap, a film's efficiency would be 1.8%. With so indirect a gap a real film also absorbs with a phonon's help, as silicon does, and could be far more efficient."]}, "run_times": {"this_property": ["HSE06 single point with band energies (30 atoms, 16 k-points, bands at 3 k-points): 49 s on 32 vCPUs (AMD EPYC).", "r²SCAN+rVV10 single point with independent-particle optics (30 atoms, 24 k-points, 12-point k-mesh for the optics, 292 bands, k·p interpolation between the k-points): 65 s on 16 vCPUs (AMD EPYC).", "r²SCAN+rVV10 single point with independent-particle optics (30 atoms, 24 k-points, 1 k-point for the optics, 53 empty bands): 39 s on 16 vCPUs (AMD EPYC).", "Together these used 54 vCPU-minutes."]}}